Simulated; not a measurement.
{"formula": "Rb2KCdF6", "space_group": "P-1", "property": "band gap", "method": {"name": "HSE06, without phonons or spin–orbit coupling", "program": "dft", "known_error": "We have no test on such magnets, and in our tests on 44 magnetic insulators of 3d metals HSE06 missed the measured gap by 0.7 eV on average."}, "notes": ["The least direct gap is taken within one spin.", "HSE06's band edges were sought on its k-mesh, at points where the ground state's bands lie at or near their edges, and where its own levels pointed to a narrower gap. So a place that symmetry doesn't fix is usually taken from those bands, and is only rough.", "Coordinates of k are in the reciprocal axes of the conventional cell.", "The remaining notes are on the crystal's structure and ground state.", "Without a U, r²SCAN can turn an insulating oxide or halide with moments into a metal.", "r²SCAN can give a metal moments that are too large, or that the real one lacks, and can choose the wrong order."], "caution": "The crystal's structure or ground state is in some doubt; see the notes after the results.", "values": {"band_gap_eV": 0.54, "gap_type": "indirect", "valence_top_at": "zone-boundary point k = (0.5, −0.5, 0)", "conduction_bottom_at": "zone-boundary point k = (0.5, 0, −0.5)", "least_direct_gap_eV": 0.63, "least_direct_gap_at": "near k = (−0.49, 0.22, 0.51)", "sizes_of_the_largest_moments_within_atomic_spheres_μB": {"F": 0.23, "Cd": 0.23}}, "structure": {"cell": {"a": 6.277, "b": 6.45, "c": 6.474, "alpha": 119.08, "beta": 89.58, "gamma": 119.77}, "sites": [["Rb", "2i", 0.2491, 0.4996, 0.7374], ["K", "1a", 0, 0, 0], ["Cd", "1f", 0.5, 0, 0.5], ["F", "2i", 0.2112, 1.0053, 0.6659], ["F", "2i", 0.3146, 0.9602, 0.1966], ["F", "2i", 0.281, 0.5377, 0.3071]], "relaxed_in": "r²SCAN", "starting_structure": "a calculated one from the Alexandria database"}, "ground_state": {"method": "r²SCAN", "program": "dft", "energy_above_hull_meV_per_atom": 19, "band_gap_eV": 0.0, "magnetic_order": "ferromagnetic", "kind_of_order_is_decided_in_this_method": false}, "notes_on_the_results": {"notes": ["Both edges belong to the minority spin.", "The structure was relaxed as a metal's, since r²SCAN leaves it no gap.", "The remaining notes are on the crystal's structure and ground state.", "The magnetic order is undecided, since the lowest states are too close to rank with confidence."]}, "run_times": {"this_property": ["HSE06 single point with band energies, 3 runs (10 atoms, 100 k-points, spin-polarised): from 59 s (bands at 11 k-points) to 2.2 min (bands at 14 k-points) on 16 vCPUs (Intel Xeon), summing to 5.1 min."]}}